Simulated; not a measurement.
{"title": "GeBr₂ leaving (*Ge)₂(*SiBr)GeBr, with its neighbour's Br, on bare Si₀.₅Ge₀.₅(100), with buckled dimers (p(2×2)) (after 1 Br₂)", "sort": "elimination of a divalent product", "process": "chemical etching, by neutral molecules or atoms in a vacuum, with no ions, light or solvent", "equation": "(*Ge)₂(*SiBr)GeBr → the surface without it + GeBr₂(g)", "notation": "A star marks an atom that is bound to the rest of the solid, a dot a dangling bond, and (g) one molecule or atom in the gas.", "surface": "bare Si₀.₅Ge₀.₅(100), with buckled dimers (p(2×2)). The surface had already been through *Ge + *Si + Br₂(g) → *Ge–Br + *Si–Br. Each earlier step gave the lowest such product that a search found, whatever its barrier.", "series": [{"series": "A surface atom takes its neighbour's end group and leaves with two (the earlier steps: 1 × Br₂; the group that moves: Br)", "what_changes": "the surface and its site", "here": "bare Si₀.₅Ge₀.₅(100), with buckled dimers (p(2×2)); Ge"}, {"series": "A surface atom takes its neighbour's end group and leaves with two (the surface: bare Si₀.₅Ge₀.₅(100), with buckled dimers (p(2×2)); the earlier steps: 1 × X₂; the group that moves: X; the atom: Ge)", "what_changes": "the halogen X", "here": "Br"}], "method": {"slab": "The slab was cut from the bulk crystal, with 7 atomic layers and an H-capped back. The lowest 2 layers and their H are held. For this record DFT relaxed all but the 32 held atoms of the slab's 74 (Ge₂₈Si₂₈H₁₆Br₂), in a periodic cell of 11.07 by 11.07 Å at 90° (1.22 nm²) that is 25 Å high. The cell's sides and the held atoms' places were set beforehand, with our DFT code, another plane-wave PAW code.", "dft": "Plane-wave PAW DFT in VASP 6.6.1, with a cutoff of 500 eV, a 2×2 mesh of k-points shifted from Γ by 0.5 and 0.5 of a step, Gaussian smearing of 0.01 eV and a dipole correction. Each gas is one molecule in a box, at the same cutoff. The PAW datasets are VASP's Br_GW, Ge_GW, Ge_d, H_GW and Si, whose projectors are applied in real space on slabs. Of an element's two, the one with the d shell as valence is for its atoms in the bonds that the search named, those that leave, those bound to N, O or F before the step, and a gas's. Structures were converged on r²SCAN+rVV10's own forces, to 0.03 eV/Å unless a doubt says otherwise, by our optimiser, in which a learned potential only chooses the next point. Each energy is then a single point from a fresh start, with its total moment held at a whole number. Where a closed shell on a slab had orbitals that polarise easily, or a narrow gap, a start with opposed moments was tried too, and a triplet if that won, if the gap was narrow or, in r²SCAN+rVV10, if one atom had filled and empty levels close together. A molecule with a small gap was tried at other total moments. Other methods began from r²SCAN+rVV10's moments, and on a slab kept an open shell's total. The lowest state is given, and that search can miss a lower one. The values in HSE06-D3(BJ), rev-vdW-DF2 and RPBE are such single points on r²SCAN+rVV10's structures, and not those methods' own minima or saddles. RPBE has no dispersion term, so can put a state that dispersion binds, as it does a large adsorbed molecule, far too high. Short launches in RPBE start each run, seed its spins, and print the charges of r²SCAN+rVV10's orbitals, which they then hold still. Their energies and forces, of which VASP can warn, aren't used. HSE06's exact exchange is on VASP's coarser grid (PRECFOCK = Fast), which by an estimate puts about 1% of such cases off by 0.02 to 0.05 eV, or over 10% of a small value.", "search": "Paths were searched with the potential PET-MAD (PET-MAD-S 1.6, learned from r²SCAN without spin), with D3(BJ) added. From 3 choices of reacting atoms it relaxed 240 poses with the bonds half made, tried to climb from 3 of them to saddles, and drove the bonds from 30 other starts, and found 5 paths, repeats included. The choices were of these sorts: directly; with the two other neighbours drawn together; with the giver drawn towards the vacancy. One of the lowest paths was then tried in DFT. A path, or another reaction altogether, may exist. Beside those counts, a second search from 23 new starts, with another learned potential, offered DFT no further path. The lowest product was also sought by a second search, from new starts.", "zero_point_terms": "They are harmonic, from the vibrations of 14 atoms at and around the reacting bonds, with all the others held. DFT's are from central differences of 0.03 Å, which soften the turning of an X–H, so that a free H₂'s or HF's reads up to about 200i cm⁻¹. "}, "known_errors": ["Against seven measured activation energies of eliminations from silanes, halodisilanes and germanes in the gas, r²SCAN+rVV10 with zero-point terms was off by 0.18 eV on average (8%), and missed our mark on the changes between like reactions (0.28 eV off, or about 100% of their mean size). On those molecules ωB97M-V (7%) and CCSD(T) (5%) met our marks. Taking SiF₂, SiCl₂, GeCl₂ or GeBr₂ out of a whole dimer on a perfect (100) terrace needed about twice the energy that their measured desorption temperatures imply (2.1 eV or 93% more, for an assumed prefactor of 10¹⁴ per second), which missed our mark, so a real face probably loses them by another route. These checks, and any counts of repeated searches, are from calculations in our DFT code, another code. The quickest 26 of 28 steps that were searched afresh in both codes had the same sort of outcome, though in one a search found only a part of the path. Their r²SCAN+rVV10 barriers and other energies differed by a mean 0.018 eV (under 2%), and by at most 0.05 eV but for two reaction energies (0.13 and 0.28 eV), whose searches probably found different products. The other 2 weren't compared.", "In a random 44 steps with a whole barrier, a harder search from another seed moved that by a mean 0.04 eV (3%), and lowered no highest saddle by over 0.05 eV, but in two it found only a barrier 0.3 or 0.5 eV (5 or 48%) higher. Of eight with a partial or stray path, it lowered one by 1.05 eV (75% of those barriers' mean). Of 11 with no barrier, it gave a saddle in one. ", "Energies are electronic ones, extrapolated to no smearing, with no zero-point, thermal or entropy terms and no spin–orbit coupling. They hold for this slab and coverage, and the slab's size wasn't varied for this case.", "A surface that earlier steps prepared may not be in its lowest form. "], "doubts": ["This takes an atom from a perfect terrace, and leaves its neighbour stranded beside the vacancy. On a real face that neighbour can move away, and atoms at steps and defects can leave first, which weren't calculated.", "The alloy is one random arrangement, with each layer half Ge and every dimer Si–Ge, whereas Ge gathers at a real face."], "reacting_bonds": {"mechanism_searched": "The reacting Ge atom takes Br from a neighbour to which it's bonded, and parts from all three of its neighbours. It may rest on others before it desorbs.", "where_the_product's_search_began": "directly", "bonds_to_form": ["Ge52–Br74"], "bonds_to_break": ["Si49–Br74", "Ge52–Ge44", "Ge52–Ge45", "Ge52–Si49"]}, "outcome": "No path for this step was found, so the barrier is unknown. The search ended thus: “The search hadn't ended after 540 DFT calculations.” The product is the lowest that a separate search with the potential found, relaxed by DFT. That was the first search's, and a lower one was then found.", "values": [{"quantity": "barrier", "definition": "No path was found.", "eV": null}, {"quantity": "reaction energy", "definition": "The energy of the products apart less that of the surface before the step. It's negative where the step releases energy. The surface after is the lowest of 2 relaxed forms.", "eV": {"r²SCAN+rVV10": 4.79, "HSE06-D3(BJ)": 5.2, "rev-vdW-DF2": 4.03, "RPBE": 3.27}, "agreement": "The slab's 3 methods with dispersion agree on the sign, and span 1.17 eV, or 24% of r²SCAN+rVV10's value. RPBE, without dispersion, has the same sign as r²SCAN+rVV10.", "zero_point_term_to_add_eV": {"r²SCAN+rVV10": -0.11}}, {"quantity": "reaction energy to the lowest product found", "definition": "The same equation's energy, to the lowest product of a separate search over sites and conformers, which a learned potential proposed and DFT relaxed. No path to that product was calculated. This case's series take this value. Its route or site: with the giver drawn towards the vacancy. In it Ge44 is bonded to Si51, Ge36, Ge39 and Si49; Ge45 is bonded to Si53, Si40 and Si37; Si49 is bonded to Ge41, Si42, Ge44 and Ge36. The lowest product also has Ge36–Si49 formed, which its energy includes.", "eV": {"r²SCAN+rVV10": 4.63, "HSE06-D3(BJ)": 5.05, "rev-vdW-DF2": 3.86, "RPBE": 3.06}, "agreement": "The slab's 3 methods with dispersion agree on the sign, and span 1.19 eV, or 26% of r²SCAN+rVV10's value. RPBE, without dispersion, has the same sign as r²SCAN+rVV10."}], "notes": ["HSE06-D3(BJ)'s values, and any that build on them, are less sure for the surface after the step, where r²SCAN+rVV10's gap is under 0.3 eV, since exact exchange on so few k-points can open a false gap."], "states": {"about": "All of these are r²SCAN+rVV10's, unless a key names another method. An atom's number is its place in the cell, and a bonded neighbour is any atom within about 1.3 times the sum of the covalent radii, which at a saddle can be a mere contact. Energies count from the surface before the step, with any arriving gas far away. A slab's gap and edges are those of the whole thin slab at its k-points, surface states and underside included, so they aren't the material's own. Those points omit Γ, so they can overstate even the slab's gap, and serve only to compare states. Where a molecule has no bound empty level, its LUMO is a state of its box. The dipole is the whole cell's, and is positive where its positive end is on top. Bader's charges are left out where their basins were doubtful, and on a slab with covalent bonds between like atoms, where their signs can mislead. Hirshfeld's are on another scale, and are usually several times smaller. ", "in_order": [{"state": "the surface before the step", "is": "a minimum", "energy_eV": 0.0, "lengths_Å": {"Ge52–Br74": 3.83, "Si49–Br74": 2.24, "Ge52–Ge44": 2.46, "Ge52–Ge45": 2.46, "Ge52–Si49": 2.47}, "bonded_neighbours_Å": {"Ge44": "Si51 2.36, Ge52 2.46, Ge39 2.46, Ge36 2.50", "Ge45": "Si53 2.38, Si37 2.43, Si40 2.44, Ge52 2.46", "Si49": "Br74 2.24, Si42 2.36, Ge41 2.41, Ge52 2.47", "Ge52": "Br73 2.34, Ge44 2.46, Ge45 2.46, Si49 2.47", "Br74": "Si49 2.24"}, "hirshfeld_charges_e": {"Ge44": -0.02, "Ge45": -0.02, "Si49": 0.08, "Ge52": 0.09, "Br74": -0.07}, "gap_eV": {"r²SCAN+rVV10": 0.67, "HSE06-D3(BJ)": 1.04}, "band_edges_from_the_vacuum_eV": {"r²SCAN+rVV10": {"highest_filled": -5.63, "lowest_empty": -4.96}, "HSE06-D3(BJ)": {"highest_filled": -5.81, "lowest_empty": -4.77}}, "dipole_e_Å": -0.43}, {"state": "the surface after the step", "is": "a minimum", "bonded_neighbours_Å": {"Ge44": "Si51 2.42, Ge39 2.50, Ge36 2.50", "Ge45": "Si53 2.41, Si37 2.46, Si40 2.47", "Si49": "Si42 2.36, Ge41 2.39"}, "hirshfeld_charges_e": {"Ge44": -0.01, "Ge45": -0.02, "Si49": 0.07}, "gap_eV": {"r²SCAN+rVV10": 0.08, "HSE06-D3(BJ)": 0.22}, "band_edges_from_the_vacuum_eV": {"HSE06-D3(BJ)": {"highest_filled": -5.14, "lowest_empty": -4.92}}, "dipole_e_Å": -0.25}, {"state": "the leaving gas", "is": "a molecule of GeBr₂", "lengths_Å": {"Ge52–Br74": 2.34}, "bonded_neighbours_Å": {"Ge52": "Br73 2.34, Br74 2.34", "Br74": "Ge52 2.34"}, "hirshfeld_charges_e": {"Ge52": 0.31, "Br74": -0.16}, "homo_lumo_gap_eV": {"r²SCAN+rVV10": 3.19, "HSE06-D3(BJ)": 3.88}}]}, "structures": {"about": "Positions in Å of the reacting groups and the atoms that hold them, with the vacuum along +z. The minima and saddles are r²SCAN+rVV10's. The slab is periodic in its plane, so two bonded atoms may be printed a cell apart.", "the surface before the step": "Ge36 5.51 2.79 12.38; Si37 8.24 5.57 12.35; Ge39 8.36 -0.03 12.64; Si40 11.13 2.76 12.57; Ge41 4.14 3.99 14.01; Si42 7.04 6.90 13.88; Ge44 6.88 1.43 13.96; Ge45 9.67 4.26 13.82; Si49 5.98 5.15 15.06; Si51 4.76 0.69 14.69; Ge52 7.74 3.42 15.11; Si53 10.36 6.36 14.71; Br73 8.39 2.89 17.29; Br74 5.50 5.75 17.16", "the surface after the step": "Ge36 5.59 2.80 12.45; Si37 8.27 5.50 12.45; Ge39 8.34 0.00 12.65; Si40 11.09 2.75 12.57; Ge41 4.14 4.10 14.02; Si42 6.94 6.86 13.90; Ge44 7.09 1.63 14.06; Ge45 9.46 3.97 13.97; Si49 6.16 4.92 14.99; Si51 4.89 0.76 14.59; Si53 10.24 6.16 14.62"}, "run_times": ["search for the lowest product with the learned potential PET-MAD and D3(BJ), 2 runs (74 atoms): 110 to 150 s each on 16 vCPUs (AMD EPYC).", "r²SCAN+rVV10 relaxation in VASP, with the learned potential PET-MAD choosing the steps (72 atoms): 540 s on 16 vCPUs (AMD EPYC).", "r²SCAN+rVV10 single point in VASP, after a rough start in RPBE, 8 runs (71 to 74 atoms): 851 to 2,071 s each on 32 vCPUs (AMD EPYC, Intel Xeon).", "r²SCAN+rVV10 relaxation of a molecule in VASP, with the learned potential PET-MAD choosing the steps, 2 runs (2 to 3 atoms): 123 to 223 s each on 8 vCPUs (AMD EPYC, Intel Xeon).", "r²SCAN+rVV10 single point of a molecule in VASP, after a rough start in RPBE, 2 runs (2 to 3 atoms): 162 to 199 s each on 8 vCPUs (AMD EPYC, Intel Xeon).", "r²SCAN+rVV10 relaxation in VASP, with the learned potential PET-MAD choosing the steps, 6 runs (71 to 74 atoms): 349 to 711 s each on 32 vCPUs (AMD EPYC, Intel Xeon).", "relaxations with the learned potential PET-MAD and D3(BJ) (74 atoms): 75 s on 8 vCPUs (AMD EPYC).", "search for the step's paths with the learned potential PET-MAD and D3(BJ), 2 runs (74 atoms): 4,097 to 4,679 s each on 16 vCPUs (AMD EPYC).", "starts for a second search with the learned potential PET-MAD and D3(BJ), 2 runs (74 atoms): 181 to 209 s each on 8 vCPUs (AMD EPYC).", "searches for saddles and their ends with a learned potential, and not DFT, 2 runs (74 atoms): 187 to 203 s each on one shared H100.", "r²SCAN+rVV10 search for saddles and their ends in VASP, with the learned potential PET-MAD choosing the steps, 2 runs (74 atoms): 43,061 to 61,447 s each on 32 vCPUs (AMD EPYC, Intel Xeon).", "first guesses at the step's saddles with the learned potential PET-MAD and D3(BJ) (74 atoms): 168 s on 16 vCPUs (AMD EPYC).", "relaxations with a learned potential, and not DFT (71 atoms): 8 s on one shared H100.", "checks of the proposed structures with the learned potential PET-MAD and D3(BJ) (74 atoms): 27 s on 8 vCPUs (AMD EPYC).", "rev-vdW-DF2 single point in VASP, after a rough start in RPBE, 3 runs (71 to 74 atoms): 818 to 834 s each on 16 vCPUs (AMD EPYC).", "RPBE single point in VASP, after a rough start in RPBE, 3 runs (71 to 74 atoms): 408 to 736 s each on 16 vCPUs (AMD EPYC).", "HSE06-D3(BJ) single point in VASP, after a rough start in RPBE, 3 runs (71 to 74 atoms): 1,274 to 3,855 s each on 32 vCPUs (AMD EPYC, Intel Xeon).", "rev-vdW-DF2 single point of a molecule in VASP, after a rough start in RPBE (3 atoms): 91 s on 8 vCPUs (AMD EPYC).", "RPBE single point of a molecule in VASP, after a rough start in RPBE (3 atoms): 59 s on 8 vCPUs (AMD EPYC).", "HSE06-D3(BJ) single point of a molecule in VASP, after a rough start in RPBE (3 atoms): 79 s on 8 vCPUs (AMD EPYC).", "r²SCAN+rVV10 force constants by finite differences in VASP, 2 runs (71 to 74 atoms): 4,859 to 5,511 s each on 32 vCPUs (AMD EPYC, Intel Xeon).", "r²SCAN+rVV10 force constants by finite differences in VASP (3 atoms): 391 s on 8 vCPUs (AMD EPYC)."]}